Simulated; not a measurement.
{"formula": "V5S8", "space_group": "C2/m", "property": "a calculation that gave no result", "of": {"calculation": "a core-hole calculation", "settings": {"element": "S", "functional": "hse06"}}, "method": {"name": "a core-hole calculation in HSE06, for the crystal as relaxed in r²SCAN", "program": "dft"}, "notes": ["The remaining notes are on the crystal's structure and ground state.", "r²SCAN can choose the wrong magnetic order, or give one to a crystal that really has none."], "caution": "The crystal's structure or ground state is in some doubt; see the notes after the results.", "structure": {"cell": {"a": 11.394, "b": 6.846, "c": 8.06, "beta": 134.03}, "sites": [["V", "2a", 0, 0, 0], ["V", "4h", 0, 0.2804, 0.5], ["V", "4i", 0.2776, 0, 0.0348], ["S", "4i", 0.0143, 0, 0.3187], ["S", "4i", 0.4437, 0, 0.6578], ["S", "8j", 0.2101, 0.2457, 0.1675]], "relaxed_in": "r²SCAN", "starting_structure": "a calculated one from the Materials Project"}, "ground_state": {"method": "r²SCAN", "program": "dft", "energy_above_hull_meV_per_atom": 0, "magnetic_order": "antiferromagnetic"}, "notes_on_the_results": {"notes": ["The electrons did not reach self-consistency.", "The remaining notes are on the crystal's structure and ground state.", "Only estimates put some other structures of this formula higher, so one may still be lower. They rest partly on a stored DFT result in the DFT code's r²SCAN+rVV10, shifted by a fit to the scale of the DFT code's r²SCAN, and partly on a structure that a learned potential relaxed, and DFT didn't.", "In its magnetic order, a distortion strains the crystal by up to 0.9% and shifts atoms by up to 0.07 Å, which is averaged out in the structure that is given.", "Calculated moments can open a gap as narrow as this crystal's in one that is really a metal, as r²SCAN's do in TaSe₂, though a real gap may also be wider."]}, "run_times": {"this_calculation": ["HSE06 single point (26 atoms, 32 k-points, spin-polarised): 2.2 min on 16 vCPUs (AMD EPYC).", "PBEsol+U DFPT permittivity and Born charges with their ground state (26 atoms, 90 k-points, 576-point k-mesh for the field's response in a reduced basis, spin-polarised): 59 min on 32 vCPUs (Intel Xeon).", "pydefect, image-charge correction: 2 s on 4 vCPUs (AMD EPYC).", "HSE06 ΔSCF core-level binding energy from a ground state and a core-hole run, with its SCF unconverged (104 atoms, 8 k-points, spin-polarised): 5.6 h on 32 vCPUs (Intel Xeon).", "Together these used 212 vCPU-hours."]}}